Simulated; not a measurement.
{"formula": "Ca5GeSb2", "space_group": "Pnma", "property": "refractive index and optical absorption", "method": {"name": "r²SCAN+rVV10 by independent particles, moved to HSE06's gap, without excitons, local fields, phonons or spin–orbit coupling", "program": "dft", "known_error": "In our tests on 54 crystals with direct gaps over 1.2 eV, it missed the refractive index measured below the gap by 3% on average, while Abbe numbers were about a quarter too high, and absorption near the edge was often only half the measured."}, "notes": ["If p, d or f levels of Sb form a band edge, spin–orbit coupling mixes them, which can brighten a weak or forbidden transition, though not one that parity forbids, and can shrink the spread between polarisations.", "The remaining notes are on the crystal's structure and ground state.", "Without spin–orbit coupling, a narrow gap in r²SCAN+rVV10 of a compound of Sb, Te, Hg or Tl can be too wide as well as too narrow."], "caution": "Some of these results are doubtful; see the notes after them.", "structure": {"cell": {"a": 12.827, "b": 9.362, "c": 7.983}, "sites": [["Ca", "4c", 0.0002, 0.25, 0.052], ["Ca", "4c", 0.1932, 0.25, 0.6569], ["Ca", "4c", 0.2843, 0.25, 0.1801], ["Ca", "8d", 0.0831, 0.5252, 0.3325], ["Ge", "4c", 0.0058, 0.25, 0.4474], ["Sb", "8d", 0.1695, 0.0048, 0.9547]], "relaxed_in": "r²SCAN+rVV10", "starting_structure": "a guess, made by putting other elements into another crystal's structure, and relaxing or resizing it with learned potentials"}, "values": {"refractive_index_at_long_wavelengths": 3.31, "electronic_permittivity": 10.9, "refractive_index_at_589_nm": 4.21, "refractive_index_at_589_nm_by_polarisation": {"along a": 4.1, "along b": 4.11, "along c": 4.44}, "birefringence_at_long_wavelengths": 0.176, "birefringence_at_589_nm": 0.346, "abbe_number": null, "onset_of_direct_absorption_at_1_per_μm_eV": 1.16, "onset_above_band_gap_eV": 0.51, "onset_of_direct_absorption_at_10_per_μm_eV": 1.64, "direct_absorption_at_589_nm_per_μm": 25, "efficiency_of_an_ideal_solar_cell_0.5_μm_thick_by_direct_absorption_percent": 14.9}, "ground_state": {"method": "r²SCAN+rVV10", "program": "dft", "energy_above_hull_meV_per_atom": 0, "magnetic_order": "none"}, "notes_on_the_results": {"notes": ["Every transition is moved up by 0.13 eV, which makes the least direct gap 0.65 eV, as in HSE06. That is also its band gap.", "The transition across r²SCAN+rVV10's least direct gap, at Γ, is forbidden or nearly so: its Kane energy 2|p|²/m is under 0.01 eV. The first transition at that point whose mean Kane energy is 1 eV or more lies 0.95 eV higher.", "Direct absorption that is under 1 per μm, but can still matter in a thick piece, begins at the least direct gap of 0.65 eV.", "Some polarisation reaches 1 per μm at 1.11 eV, and at 1.28 eV all of them do, a spread of 0.17 eV. By axis, it is first reached at 1.22 eV along a, 1.28 eV along b and 1.11 eV along c.", "Up to 8 eV, the mean ε₂, smoothed by 0.1 eV, has a peak of 15 at 2.6 eV.", "Light of 589 nm lies above the direct gap, so the index there is the real part of a complex one, which we haven't tested and which can change fast with the wavelength. The mean index doesn't rise from 656 nm to 486, where it is 4.02 and 3.73, so it has no Abbe number.", "Sunlight (AM1.5G) offers 61.1 mA/cm² above the band gap of 0.65 eV, of which a film 500 nm thick on a mirror, with no reflection at its front, absorbs 44.4. With only the radiative loss of a perfect absorber with that gap, a film's efficiency would be 14.9%.", "Spin–orbit coupling, which is left out, narrows the least direct gap by 0.05 eV, and may move the onsets by as much.", "The onsets share the error of HSE06's gap. In our tests on 27 semiconductors to which it gave under 1 eV, HSE06 missed the measured gap by 0.2 eV on average."]}, "run_times": {"this_property": ["HSE06 single point with band energies (32 atoms, 8 k-points, bands at 4 k-points): 45 s on 32 vCPUs (AMD EPYC).", "r²SCAN+rVV10 single point with independent-particle optics (32 atoms, 36 k-points, 18-point k-mesh for the optics, 455 bands, k·p interpolation between the k-points): 2.0 min on 16 vCPUs (AMD EPYC).", "r²SCAN+rVV10 single point with independent-particle optics (32 atoms, 36 k-points, 1 k-point for the optics, 150 empty bands): 66 s on 16 vCPUs (AMD EPYC).", "Together these used 73 vCPU-minutes."]}}